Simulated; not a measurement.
{"step": "TiF4* → TiF3* + F*", "face": "C54-TiSi₂(131)", "about": "Part of a network of reactions for the thermal atomic layer deposition of TiSi2 on itself. The slab was cut from the crystal at rev-vdW-DF2's lattice (a = 4.805, b = 8.267, c = 8.541 Å), and is 7.5 Å thick, with its lowest 50% of atoms held and Si and Ti outermost. In rev-vdW-DF2 its surface energy is 10% above that of the lowest face that was tried, (111), at chemical potentials midway between those of the film's equilibria with its two neighbouring solids. In rev-vdW-DF2's tests of this slab with Cl, CO and an adatom, a finer k-mesh than the energies' moved an energy of adsorption by up to 0.01 eV (0.8%), a wider cell (where the site was the same) by 0.008 eV (0.5%), and more held layers by 0.01 eV (0.7%), where the percentages are of those energies' mean size. By rev-vdW-DF2's static energies this ending would take up more Si even at the film's Si-poor limit, so a lone fragment here binds to a face that would probably be partly covered. The film is taken to be this form of the crystal, though it may grow in another, or be amorphous.", "method": "Plane-wave PAW DFT in our DFT code. rev-vdW-DF2 made the structures and vibrations, from starts that learned potentials proposed, and r²SCAN+rVV10, optB88-vdW and RPBE are single points on those structures. optB88-vdW is close kin to rev-vdW-DF2, so their agreement shows little, and RPBE has no dispersion, so it binds large fragments too weakly. A star marks what is adsorbed. Each fragment is alone in its cell on a clean face, where a film that grows is crowded and rough. Energies are electronic, with no zero-point energy unless they say so. The slab is Ti24Si48, with its lowest 36 atoms held, in a cell of 1.11 nm² by 25 Å, with a dipole correction. Its k-mesh is 2×2 shifted for structures and 3×3 shifted for energies, which are extrapolated from a Gaussian smearing of 0.2 eV. Each energy had a search for lower electronic states. rev-vdW-DF2's also tested for a magnet, and the other methods have spin only where it found one. Wavenumbers are with the slab held still, so by the reduced mass the stretch of a bond to one of its atoms is too low, by up to about half where that atom is much the lighter. Reactants and products are each at their lowest found, and apart, from runs that aren't among those timed here. For a metal complex that any cycle doses, a whole silane, H2, O2, O3 and N2O, that is only among the forms in which it lands from the gas. Free molecules and solids were relaxed in rev-vdW-DF2 too, in cells and meshes of their own, and each method has one cutoff for them and the slab. Atoms count as bonded within 1.22 times the sum of their covalent radii plus 0.1 Å, and hollows of different stacking aren't told apart.", "search": "The learned potential PET-MAD began 18 scans and 40 guesses with the bonds half made, and refined the lowest, which it also tried at 24 other places. Another learned potential climbed from 32 copies of the lowest tops. DFT tried 2 of the lowest paths, and a lower one may exist. Moves between sites and conformers are taken to be faster than the step. One calculator jumped between all these structures, which is the likely cause of any warning on its trajectory's energy.", "known_errors": ["Against 15 barriers of small molecules on Ru, Rh, Ir and NiAl, derived from measurements (three are those of functionals that match molecular beams, one of them RPBE), the mean absolute error was 0.41 eV (46% of the mean size) in rev-vdW-DF2, 0.50 (55%) in r²SCAN+rVV10, 0.35 (39%) in optB88-vdW and 0.16 (18%) in RPBE. On average rev-vdW-DF2 put the 7 from the gas 0.56 eV (77%) too low, the 5 splittings on the surface 0.29 eV (31%) too low and the 3 recombinations 0.28 eV (22%) too high. In rev-vdW-DF2, 29 differences between them of over 0.2 eV (0.87 on average) were 58% off, and 86% had the right sign. So rev-vdW-DF2 missed our pass mark (0.2 eV and 25%, with differences under 50% off and 85% right in sign). RPBE met it. Trends between faces are barely tested. No measured case had a halogen, a precursor or a large ligand, or was on Mo or a silicide.", "In all 26 whole reactions that were checked against tabulated enthalpies (of metal halides, carbonyls and RuO₄), all four methods put the way from the gaseous precursor to the film too far uphill, by a mean 1.6 to 1.9 eV a molecule (47% to 57% of the mean size). Their spread doesn't show this error, and how it's shared among the steps is unknown.", "A random 162 steps were searched again on PET-MAD alone, about three times as hard and from another seed. In rev-vdW-DF2 its top was over 0.1 eV lower (about 14% of a typical barrier) in 24, and that much higher in 11. Only 10 of the lower ones were converged saddles that lead to the products, and those were at most 0.5 eV lower.", "As a test of the program alone, VASP made r²SCAN+rVV10 single points on the same structures for 1099 steps of smaller fragments without spin. Its barriers differed from our DFT code's by a mean 0.004 eV (0.6% of their mean size), and by at most 0.03."], "outcome": "The top is a saddle that was converged on DFT's forces, with a negative curvature along its mode. DFT relaxations from its two sides gave the structures before and after it. Those could stop at 0.05 eV/Å, so either may be a shelf and no true minimum.", "top_above_the_reactants_eV": {"rev-vdW-DF2": 0.3, "r²SCAN+rVV10": 0.36, "optB88-vdW": 0.31, "RPBE": 0.21, "range": "0.15 eV, 51% of their mean size (0.06 eV without RPBE)"}, "top_above_the_free_molecule_eV": {"rev-vdW-DF2": -2.26, "r²SCAN+rVV10": -2.55, "optB88-vdW": -2.37, "RPBE": -1.38, "range": "1.17 eV, 55% of their mean size (0.29 eV without RPBE)", "signs": "agree"}, "reaction_energy_eV": {"rev-vdW-DF2": -0.86, "r²SCAN+rVV10": -0.86, "optB88-vdW": -0.87, "RPBE": -0.91, "range": "0.05 eV, 6% of their mean size (0.01 eV without RPBE)", "signs": "agree"}, "rates": {"about": "By transition-state theory, at kT/h over the highest in free energy of the top and the two sides, with no tunnelling, diffusion or count of equivalent paths. Where two fragments meet, a constant is per site, and is to be multiplied by both coverages. The adsorbate's atoms vibrate harmonically on a rigid slab, with imaginary modes and those under 50 cm⁻¹ raised to that, which understates the entropy of what is loosely bound.", "°C": [200, 300, 400], "forward": {"rev-vdW-DF2_zero_point_change_to_the_top_eV": -0.01, "rev-vdW-DF2_prefactor_over_the_top_at_300_°C_per_s": "6.0e+12", "log10_rate_constant_per_s": {"rev-vdW-DF2": [9.7, 10.3, 10.6], "r²SCAN+rVV10": [9.1, 9.8, 10.2], "optB88-vdW": [9.6, 10.2, 10.6], "RPBE": [10.7, 11.0, 11.3], "range": [1.6, 1.2, 1.1], "range_without_RPBE": [0.6, 0.5, 0.4]}}, "backward": {"rev-vdW-DF2_zero_point_change_to_the_top_eV": 0.0, "rev-vdW-DF2_prefactor_over_the_top_at_300_°C_per_s": "4.6e+12", "log10_rate_constant_per_s": {"rev-vdW-DF2": [0.3, 2.4, 4.0], "r²SCAN+rVV10": [-0.3, 2.0, 3.6], "optB88-vdW": [0.1, 2.3, 3.9], "RPBE": [0.7, 2.8, 4.3], "range": [1.0, 0.8, 0.7], "range_without_RPBE": [0.6, 0.4, 0.4]}}, "from_the_gas": {"about": "Of an ideal gas that is trapped at every collision, and then either leaves or takes this step, on 15 sites a nm².", "collisions_per_site_and_s_at_10_Pa": [7300.0, 6600.0, 6100.0], "log10_chance_per_collision": {"rev-vdW-DF2": [0.0, 0.0, 0.0], "r²SCAN+rVV10": [0.0, 0.0, 0.0], "optB88-vdW": [0.0, 0.0, 0.0], "RPBE": [0.0, 0.0, 0.0], "range": [0.0, 0.0, 0.0], "range_without_RPBE": [0.0, 0.0, 0.0]}}}, "in_rev-vdW-DF2": {"apart": {"TiF4*": "Ti to 2 Si and 2 Ti; F to 1 Ti (×2)", "TiF3*": "Ti to 3 Si and 2 Ti; F to 1 Ti (×2)", "F*": "F to 1 Ti"}, "along_the_path": {"before": {"eV_against_the_top_on_the_structures_mesh": -0.31, "parting_Ti1–F5_Å": 2.04, "bonded": "Ti to 2 Si and 2 Ti; F to 1 Ti (×2)"}, "top": {"eV_against_the_top_on_the_structures_mesh": 0.0, "parting_Ti1–F5_Å": 3.04, "bonded": "Ti to 3 Si and 2 Ti; F to 1 Ti (×2)"}, "after": {"eV_against_the_top_on_the_structures_mesh": -0.02, "parting_Ti1–F5_Å": 3.55, "bonded": "Ti to 3 Si and 1 Ti; F to 1 Ti (×2)"}}, "at_the_top": {"bonds_to_the_slab_Å": {"Ti1–Si(s)": [2.77, 2.81, 2.92], "Ti1–Ti(s)": [2.97, 3.3], "F4–Ti(s)": [1.96], "F5–Ti(s)": [1.8]}, "own_bonds_Å": {"Ti1–F2": 1.78, "Ti1–F3": 1.78, "Ti1–F4": 1.96}, "bader_charge_e": -0.66, "bader_charges_e": {"Ti1": 1.92, "F2": -0.62, "F3": -0.61, "F4": -0.7, "F5": -0.65}, "work_function_eV": {"clean": 4.38, "with_it": 5.4}, "d_band_centre_of_the_bonded_atoms_when_clean_eV": 0.95, "largest_move_of_a_slab_atom_Å": 0.22, "wavenumbers_cm-1": "50i 61 86 95 102 124 155 177 220 224 389 454 555 659 705", "structure_Å": "Ti1 0.00 0.00 1.83; F2 -1.02 1.06 2.84; F3 1.37 -0.73 2.69; F4 -1.02 -1.67 1.94; F5 2.67 1.45 1.92; Si(s) 1.08 -0.89 -0.56; Si(s) -1.67 0.31 -0.54; Si(s) -0.04 2.13 0.00; Ti(s) 2.60 1.12 0.15; Ti(s) -1.09 -2.10 0.03"}}, "run_times": ["a search for a fragment's poses with the learned potential PET-MAD (77 atoms): 715 s on 16 vCPUs (AMD EPYC).", "a search for a step's saddles with the learned potential PET-MAD (77 atoms): 479 s on 16 vCPUs (Intel Xeon).", "rev-vdW-DF2 search for a saddle and its ends in our DFT code, with the learned potential PET-MAD choosing the steps, 2 runs (77 atoms): 440 to 752 s each on 16 vCPUs (AMD EPYC, Intel Xeon).", "rev-vdW-DF2 relaxation of a slab in our DFT code (72 atoms): 31 s on 16 vCPUs (AMD EPYC).", "rev-vdW-DF2 single point on a slab in our DFT code, with a search for lower electronic states, 3 runs (72 to 77 atoms): 14 to 344 s each on 16 vCPUs (AMD EPYC).", "r²SCAN+rVV10 single point on a slab in our DFT code, with a search for lower electronic states, 2 runs (72 to 77 atoms): 104 to 149 s each on 16 vCPUs (AMD EPYC).", "optB88-vdW single point on a slab in our DFT code, with a search for lower electronic states, 2 runs (72 to 77 atoms): 31 to 58 s each on 16 vCPUs (AMD EPYC, Intel Xeon).", "RPBE single point on a slab in our DFT code, with a search for lower electronic states, 2 runs (72 to 77 atoms): 24 to 40 s each on 16 vCPUs (AMD EPYC, Intel Xeon).", "searches for saddles and their ends with a learned potential, and not DFT (77 atoms): 25 s on one shared H100.", "rev-vdW-DF2 force constants of an adsorbate by finite differences in our DFT code (77 atoms): 1,061 s on 16 vCPUs (Intel Xeon)."]}